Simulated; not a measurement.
{"formula": "TlCrSnCl6", "space_group": "P312", "property": "refractive index and optical absorption", "method": {"name": "r²SCAN+U+rVV10 by independent particles, moved to HSE06's gap, without excitons, local fields, phonons or spin–orbit coupling", "program": "dft", "known_error": "We have no test on magnets, and in our tests on 54 other crystals with direct gaps over 1.2 eV, it missed the refractive index measured below the gap by 3% on average."}, "notes": ["In a magnet one shift for all transitions is crude, and those within an ion's own shell, which colour many such crystals, are missing. If p, d or f levels of Tl form a band edge, spin–orbit coupling mixes them, which can brighten a weak or forbidden transition, though not one that parity forbids.", "The onsets share the error of HSE06's gap. In our tests on 44 magnetic insulators of 3d metals, HSE06 missed the measured gap, mostly an edge of absorption, by 0.7 eV on average, and was usually too wide.", "The remaining notes are on the crystal's structure and ground state.", "In our tests on five chlorides and bromides, the gap in r²SCAN with a U was up to 1.5 eV too narrow.", "r²SCAN+U+rVV10 can choose the wrong magnetic order, or give one to a crystal that really has none."], "caution": "Some of these results are doubtful; see the notes after them.", "values": {"refractive_index_at_long_wavelengths": 1.99, "electronic_permittivity": 3.98, "refractive_index_at_589_nm": 2.09, "refractive_index_at_589_nm_by_polarisation": {"across c": 2.11, "along c": 2.04}, "birefringence_at_long_wavelengths": 0.062, "birefringence_at_589_nm": 0.072, "abbe_number": null, "onset_of_direct_absorption_at_1_per_μm_eV": 2.6, "onset_above_band_gap_eV": 0.08, "onset_of_direct_absorption_at_10_per_μm_eV": 3.59, "direct_absorption_at_589_nm_per_μm": 0, "efficiency_of_an_ideal_solar_cell_0.5_μm_thick_by_direct_absorption_percent": 6.5}, "structure": {"cell": {"a": 6.877, "c": 6.434}, "sites": [["Tl", "1a", 0, 0, 0], ["Cr", "1d", "1/3", "2/3", 0.5], ["Sn", "1f", "2/3", "1/3", 0.5], ["Cl", "6l", 0.0504, 0.3929, 0.2838]], "relaxed_in": "r²SCAN+U+rVV10 (U = 1 eV on Cr)", "starting_structure": "a calculated one from the Alexandria database"}, "ground_state": {"method": "r²SCAN+U+rVV10", "program": "dft", "energy_above_hull_meV_per_atom": 74, "magnetic_order": "antiferromagnetic"}, "notes_on_the_results": {"notes": ["Every transition is moved up by 0.86 eV, which makes the least direct gap 2.57 eV, as in HSE06. The band gap in HSE06 is 2.52 eV, and without phonons nothing is absorbed between the two.", "The transition across r²SCAN+U+rVV10's least direct gap is weak: its Kane energy 2|p|²/m is 0.04 eV, as a mean over polarisations (0.05 across c and 0.02 along c). The first transition at that point whose mean Kane energy is 1 eV or more lies 2.63 eV higher.", "The polarisations' onsets lie close together: their spread, from where one reaches 1 per μm to where all do, is 0.04 eV.", "Up to 10 eV, the mean ε₂, smoothed by 0.1 eV, has 7 peaks, of which the lowest in energy and the most prominent are 0.36 at 2.8 eV, 2.9 at 4.2 eV, 6.2 at 6.3 eV and 5.5 at 7.5 eV.", "The mean index rises by 0.1246 from 656 to 486 nm, for an Abbe number of 8.7, which doesn't count, since the crystal absorbs at or near those wavelengths.", "Sunlight (AM1.5G) offers 5.9 mA/cm² above the band gap of 2.52 eV, of which a film 500 nm thick on a mirror, with no reflection at its front, absorbs 3.2 by direct transitions. With only the radiative loss of a perfect absorber with that gap, a film's efficiency would be 6.5%.", "The order of its spins splits polarisations that the given structure makes alike, so the spread of the onsets is unsure, and the birefringence may owe something to that order."]}, "run_times": {"this_property": ["HSE06 single point with band energies (18 atoms, 18 k-points, bands at 6 k-points, spin-polarised): 2.5 min on 16 vCPUs (Intel Xeon).", "r²SCAN+U+rVV10 single point with independent-particle optics (18 atoms, 96 k-points, 186 bands, k·p interpolation between the k-points, spin-polarised): 2.9 min on 16 vCPUs (Intel Xeon).", "r²SCAN+U+rVV10 single point with independent-particle optics (18 atoms, 96 k-points, 1 k-point for the optics, 44 empty bands, spin-polarised): 63 s on 16 vCPUs (Intel Xeon).", "Together these used 1.7 vCPU-hours."]}}